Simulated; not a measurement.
{"formula": "Zr3Cu2Zn9", "space_group": "Immm", "property": "orbital make-up of the electronic states", "method": {"name": "r²SCAN, with Löwdin's projections of the states", "program": "our DFT code", "known_error": "In our tests on 61 crystals, our DFT code and VASP agreed within 0.05 eV on a centre and 1 point on a share nine times in ten, but another choice of orbitals often changes a share by 10 to 60% of itself, and typically moves a centre by 0.1 eV, or by 0.3 for an early metal's d and 0.7 for a metal's p."}, "notes": ["Our DFT code projects the states on free atoms' orbitals, made orthogonal by Löwdin's method, and our own script averages over energy, so counts and shares are approximate.", "A shell's centre is the mean energy of the middle 80% of its filled states, over all its element's atoms, and its marks are the means around their 10% and 90% points. Its count includes its share of the bonds, so a formally empty shell has one too.", "In our tests against measurement (in arXiv:1505.05245 and arXiv:2007.11150), r²SCAN put the d states of Zn and Cd 1.6 to 3.2 eV too high.", "Energies are from the Fermi level, and states are counted down to −12 eV, or −17 for Zr 4d and Zn 3d. A shell may have gaps between its marks, so its centre is a mean and needn't be a level. Weight in a distant band can pull a mark far out, and the centre too.", "Densities of states are of both spins, and are converged to about 5%, except beside narrow peaks and in dips. Those at the Fermi level are averaged over about 0.1 eV, so beside a steep edge they take in its tail.", "The rest of the states lies in shells that aren't named, such as most elements' outer s, or in no orbital, as between the atoms. Most metals' empty p shells aren't projected on, so their neighbours' counts and shares take in part of that weight."], "values": {"filled_shells": {"Zr 4d": {"electrons_per_atom": 3.7, "centre_eV": -1.86, "lower_mark_eV": -5.9, "upper_mark_eV": -0.3}, "Cu 3d": {"electrons_per_atom": 9.8, "centre_eV": -3.28, "lower_mark_eV": -4.2, "upper_mark_eV": -2.5}, "Zn 3d": {"electrons_per_atom": 9.9, "centre_eV": -7.47, "lower_mark_eV": -8.0, "upper_mark_eV": -6.8}}, "states_at_the_fermi_level_per_eV_per_atom": 0.4, "mean_states_per_eV_per_atom_in_ranges_from_the_fermi_level": {"−1.5 to 0 eV": 0.55, "−0.3 to 0 eV": 0.44, "0 to 0.3 eV": 0.4, "0 to 1.5 eV": 0.4}, "shares_at_the_fermi_level_percent": {"Zr 4d": 58, "Cu 3d": 3, "Zn 3d": 2, "the rest": 36}, "states_at_the_fermi_level_per_eV_per_atom_of_its_element": {"Zr 4d": 1.08, "Cu 3d": 0.086, "Zn 3d": 0.012}}, "structure": {"cell": {"a": 4.172, "b": 8.651, "c": 11.939}, "sites": [["Zr", "2a", 0, 0, 0], ["Zr", "4i", 0, 0, 0.291], ["Cu", "4h", 0, 0.1621, 0.5], ["Zn", "2d", 0.5, 0, 0.5], ["Zn", "8l", 0, 0.2827, 0.1394], ["Zn", "8l", 0, 0.3615, 0.3511]], "relaxed_in": "r²SCAN", "starting_structure": "a calculated one from the Alexandria database"}, "ground_state": {"method": "r²SCAN", "program": "our DFT code", "energy_above_hull_meV_per_atom": 24, "magnetic_order": "none"}, "notes_on_the_results": {"notes": ["Within 1.5 eV of the Fermi level the density of states, per eV and atom and averaged over about 0.1 eV, is highest (0.65) at −0.40 eV. It stays above half of that from −1.93 to +0.83 eV, which reaches beyond those 1.5 eV. Within 1.5 eV of the Fermi level it is lowest (0.32) at +0.90 eV."]}, "run_times": {"this_property": ["Our DFT code, r²SCAN single point with density of states (14 atoms, 10×10×10 k-mesh, 18×18×18 k-mesh for the density of states): 1.9 min on 16 vCPUs (AMD EPYC)."]}}